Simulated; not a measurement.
{"formula": "KZr2(AsO4)3", "space_group": "R-3c", "property": "phonon spectrum", "method": {"name": "harmonic phonons by finite displacements in r²SCAN", "program": "The DFT code for the forces and phonopy 4.13 for the interpolation, with our own scripts for the force constants and sums", "known_error": "In our tests of r²SCAN on insulators without moments, the highest optical frequency at Γ, without any longitudinal shift, was typically 1.3% from the measured one (91 crystals) and the entropy at 298 K 1.2% (62), with nine in ten within about 6 and 4%, but one soft polar mode was 30% too low."}, "notes": ["The force constants are from frozen waves at 4 distinct wavevectors, on a superlattice that is at least 18 Å across.", "The LO–TO splitting is from Born charges and ε∞ found by perturbation theory with r²SCAN.", "The optical frequencies at Γ are without the shift of the longitudinal modes.", "The sums over the modes are given whether or not the crystal survives to each temperature, and leave out anharmonicity and thermal expansion.", "An instability between the calculated wavevectors could be missed, as could a weak one to a uniform strain.", "The Debye temperature is that of a Debye spectrum with the same mean frequency, and can lie far from the usual one, which rests on the sound waves.", "The dispersion's lines are in the reciprocal axes of the conventional cell, and run from Γ up to the wave that doubles the primitive cell. A point with * is interpolated, which is least sure for the lowest branches, and can make a real mode imaginary. At ζ = 0 the longitudinal modes have their shift for that direction. Only the lowest and the highest modes are listed, and … stands for the rest.", "Wavevectors q are in the reciprocal axes of the conventional cell.", "The remaining notes are on the crystal's structure and ground state.", "The gap in r²SCAN is typically 20 to 30% too narrow, by our tests."], "caution": "Some of these results are doubtful; see the notes after them.", "structure": {"cell": {"a": 9.134, "c": 24.494}, "sites": [["K", "6b", 0, 0, 0], ["Zr", "12c", 0, 0, 0.1471], ["As", "18e", 0.2849, 0, 0.25], ["O", "36f", 0.0279, 0.191, 0.9063], ["O", "36f", 0.0411, 0.2038, 0.1946]], "relaxed_in": "r²SCAN", "starting_structure": "a calculated one from the Materials Project"}, "values": {"has_imaginary_modes": null, "highest_frequency_cm-1": 1020, "optical_frequencies_at_gamma_cm-1": [22, 44, 44, 57, 57, 71, 71, 79, 79, 103, 103, 108, 108, 110, 115, 119, 120, 121, 123, 127, 127, 130, 130, 160, 161, 161, 169, 169, 186, 186, 208, 208, 215, 215, 218, 218, 219, 233, 233, 246, 246, 248, 252, 252, 258, 268, 268, 273, 284, 284, 287, 287, 311, 311, 314, 337, 337, 341, 349, 350, 356, 356, 358, 358, 370, 371, 373, 373, 377, 386, 386, 390, 419, 419, 427, 447, 457, 457, 483, 483, 501, 817, 817, 820, 820, 832, 832, 834, 834, 838, 838, 845, 845, 846, 846, 847, 941, 941, 941, 941, 946, 974, 1003, 1004, 1009], "highest_longitudinal_frequency_at_gamma_cm-1": 1020, "frequencies_at_zone_boundary_cm-1": {"q = (0, 1/2, 1)": [23, 44, 46, 52, 58, 61, 67, 67, 72, 73, 76, 78, 83, 86, 88, 90, 95, 97, 101, 107, 125, 125, 126, 130, 141, 160, 162, 164, 165, 173, 173, 186, 195, 203, 207, 212, 214, 215, 220, 226, 227, 231, 247, 248, 251, 256, 263, 263, 266, 267, 268, 275, 288, 297, 301, 301, 304, 315, 330, 340, 341, 350, 354, 354, 355, 358, 360, 365, 379, 384, 386, 392, 395, 396, 403, 406, 406, 416, 457, 462, 471, 483, 485, 495, 818, 819, 821, 823, 824, 828, 833, 838, 841, 842, 844, 845, 849, 850, 938, 939, 942, 945, 945, 951, 988, 1003, 1004, 1011], "q = (1/2, 0, 1/2)": [27, 27, 46, 46, 59, 59, 65, 65, 74, 74, 86, 86, 87, 87, 100, 100, 110, 110, 125, 125, 128, 128, 140, 140, 153, 153, 156, 156, 168, 168, 176, 176, 179, 179, 190, 190, 209, 209, 211, 211, 226, 226, 249, 249, 253, 253, 266, 266, 276, 276, 278, 278, 291, 291, 304, 304, 323, 323, 338, 338, 343, 343, 351, 351, 356, 356, 367, 367, 378, 378, 388, 388, 398, 398, 407, 407, 411, 411, 462, 462, 468, 468, 493, 493, 823, 823, 824, 824, 829, 829, 834, 834, 837, 837, 845, 845, 849, 849, 941, 941, 942, 942, 949, 949, 995, 995, 1007, 1007], "q = (0, 0, 3/2)": [38, 38, 38, 38, 48, 48, 78, 78, 78, 78, 86, 86, 86, 86, 100, 100, 117, 117, 117, 117, 118, 118, 145, 145, 153, 153, 154, 154, 154, 154, 184, 184, 189, 189, 189, 189, 213, 213, 213, 213, 230, 230, 242, 242, 256, 256, 256, 256, 273, 273, 273, 273, 293, 293, 293, 293, 330, 330, 347, 347, 347, 347, 350, 350, 362, 362, 377, 377, 377, 377, 383, 383, 400, 400, 400, 400, 409, 409, 471, 471, 471, 471, 491, 491, 823, 823, 823, 823, 829, 829, 829, 829, 838, 838, 848, 848, 848, 848, 941, 941, 941, 941, 950, 950, 990, 990, 1014, 1014]}, "dispersion_cm-1": {"(ζ, 0, 0)": {"ζ = 0": [0, 0, 0, 22, 44, 44, 57, 57, 71, 75, 79, 80, 103, 103, 108, 108, 110, 115, 119, 120, "…", 972, 974, 1003, 1004, 1009], "ζ = 3/4*": [21, 33, 41, 48, 53, 60, 64, 71, 75, 78, 81, 83, 85, 89, 96, "…", 951, 986, 999, 1008, 1014], "ζ = 3/2": [23, 44, 46, 52, 58, 61, 67, 67, 72, 73, 76, 78, 83, 86, 88, "…", 951, 988, 1003, 1003, 1011]}, "(ζ, ζ, 0)": {"ζ = 0": [0, 0, 0, 22, 44, 44, 57, 57, 71, 75, 79, 80, 103, 103, 108, 108, 110, 115, 119, 120, "…", 972, 974, 1003, 1004, 1009], "ζ = 1/3*": [26, 37, 40, 47, 48, 59, 63, 68, 69, 74, 74, 80, 88, 92, 92, 101, "…", 949, 992, 999, 1003, 1010], "ζ = 1/2": [23, 44, 46, 52, 58, 61, 67, 67, 72, 73, 76, 78, 83, 86, 88, "…", 951, 988, 1003, 1003, 1011]}, "(0, 0, ζ)": {"ζ = 0": [0, 0, 0, 22, 44, 44, 57, 57, 71, 71, 79, 79, 103, 103, 108, 108, 110, 115, 119, 120, 121, 124, 127, 127, "…", 948, 974, 1004, 1009, 1020], "ζ = 3/4*": [29, 29, 30, 51, 51, 53, 53, 54, 73, 73, 79, 79, 87, 108, 108, 110, 112, 112, 112, 117, 117, 125, 132, "…", 948, 948, 979, 1003, 1008, 1018], "ζ = 3/2": [38, 38, 38, 38, 48, 48, 78, 78, 78, 78, 86, 86, 86, 86, 100, 100, 117, 117, 117, 117, 118, 118, 145, 145, 153, 153, 154, 154, 154, 154, 184, 184, 189, 189, 189, 189, 213, 213, 213, 213, 230, 230, 242, 242, "…", 848, 848, 848, 848, 941, 941, 941, 941, 950, 950, 990, 990, 1014, 1014]}}, "density_of_states": {"bin_width_cm-1": 100, "percent_of_modes": [14, 18, 19, 18, 9, 0, 0, 0, 13, 7, 2]}, "mean_frequency_cm-1": 385, "mean_frequency_by_element_cm-1": {"K": 103, "Zr": 231, "As": 344, "O": 444}, "debye_temperature_of_the_mean_frequency_K": 738, "widest_gap_cm-1": 316, "branch_groups": [{"branches": 78, "range_cm-1": [0, 427], "kinetic_energy_percent": {"O": 60, "As": 17, "Zr": 15}}, {"branches": 6, "range_cm-1": [447, 501], "kinetic_energy_percent": {"O": 63, "As": 28}}, {"branches": 14, "range_cm-1": [817, 850], "kinetic_energy_percent": {"O": 85, "As": 15}}, {"branches": 10, "range_cm-1": [938, 1020], "kinetic_energy_percent": {"O": 94}}], "zero_point_energy_meV_per_atom": 71.6, "vibrational_free_energy_meV_per_atom": {"50 K": 71, "100 K": 69, "200 K": 57, "298 K": 38, "600 K": -56, "1000 K": -234}, "vibrational_entropy_J_per_K_mol_atoms": {"50 K": 2.5, "100 K": 6.9, "200 K": 15.3, "298 K": 22.0, "600 K": 36.5, "1000 K": 48.5}, "isochoric_heat_capacity_J_per_K_mol_atoms": {"50 K": 4.2, "100 K": 9.0, "200 K": 15.2, "298 K": 18.4, "600 K": 22.6, "1000 K": 24.0}, "isochoric_specific_heat_at_298_K_J_per_g_K": 0.52, "mean_on_site_force_constant_N_per_m": {"K": 33, "Zr": 373, "As": 818, "O": 276}, "rms_displacement_along_one_axis_at_298_K_Å": null, "rms_displacement_along_one_axis_at_0_K_Å": null, "rms_displacement_by_axis_at_298_K_Å": null}, "ground_state": {"method": "r²SCAN", "program": "dft", "energy_above_hull_meV_per_atom": 0, "magnetic_order": "none"}, "notes_on_the_results": {"notes": ["The zone's boundary is listed only where a wave doubles the cell. The softest mode there has 54% of its kinetic energy on O and 40% on K. K moves furthest.", "A mode at Γ or on the zone's boundary is too soft, beside the calculation's noise, to be sure of its frequency or that it's real, so the displacements are unsettled and may be far off, and the sums at 50 to 200 K are less sure than the rest."]}, "run_times": {"this_property": ["r²SCAN single point (36 atoms, 32 k-points): 22 s on 4 vCPUs (AMD EPYC).", "r²SCAN single point, 85 runs: from 14 s (36 atoms, 32 k-points) to 41 s (72 atoms, 16 k-points) on 16 vCPUs (AMD EPYC), summing to 41 min.", "r²SCAN DFPT permittivity and Born charges with their ground state (36 atoms, 16 k-points, further k-points of its own for the field's response): 26 s on 16 vCPUs (AMD EPYC).", "phonopy, phonon spectrum and thermal properties from given force constants (36 atoms): 9 s on 4 vCPUs (AMD EPYC).", "phonopy, phonon density of states from given force constants (36 atoms): 4 s on 4 vCPUs (AMD EPYC).", "phonopy, phonon dispersion from given force constants (36 atoms): 2 s on 4 vCPUs (AMD EPYC).", "Together these used 11 vCPU-hours."]}}